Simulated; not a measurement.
{"formula": "HoHSe", "space_group": "P-6m2", "property": "surface energy and band edges", "of": {"face": "(1 1 -2 2)", "termination": "half a plane of HoHSe, with HoHSe at 1.36 Å beneath it as cut"}, "method": {"name": "r²SCAN on a slab, with HSE06 for the band edges that are marked so", "program": "our DFT code", "known_error": "In our tests on ten faces, ionisation energies were on average 0.4 eV off in HSE06 and 0.8 in r²SCAN, and up to 1.1 and 1.7 too low (MgO), and seven faces' affinities 0.3 and 0.4 eV off on average, and up to 0.9 and 1.2; the surface energy is untested."}, "notes": ["The band edges are the crystal's own, and leave out the face's states in the gap.", "The cut leaves half of one plane on each side, and a face that ends in a whole plane can have very different values.", "The cut breaks 16.8 Ho–Se (2.93 Å) and 8.4 Ho–H (2.20 Å) bonds per nm², for the two new faces together.", "The band edges leave out the 4f levels of Ho, which may really lie in the gap and set the ionisation energy or the affinity.", "The slab is bare and stoichiometric. A learned potential (PET-OMat) chose its cut and starting positions, from which r²SCAN relaxed it, with its middle held. A reconstruction may have been missed.", "The remaining notes are on the crystal's structure and ground state.", "Ho is calculated as trivalent, with its 4f electrons held in the core, so their moment and levels are left out. Its PAW file is pslibrary's, regenerated with an added f projector that was set by agreement with VASP.", "The gap in r²SCAN is usually too narrow, but the 4f levels that are left out, above all Pr's and Tb's, can really lie inside a wide gap, and make the real one narrower still."], "caution": "Some of these results are doubtful; see the notes after them.", "structure": {"cell": {"a": 3.803, "c": 3.885}, "sites": [["Ho", "1a", 0, 0, 0], ["H", "1c", "1/3", "2/3", 0], ["Se", "1f", "2/3", "1/3", 0.5]], "relaxed_in": "r²SCAN", "starting_structure": "a calculated one from the Materials Project", "slab": {"atoms": 84, "thickness_A": 19.0, "surface_cell": {"a": 5.44, "b": 13.18, "gamma": 90.0}}}, "values": {"surface_energy_J_per_m2": 1.05, "ionisation_energy_eV": 4.57, "electron_affinity_eV": 2.55, "ionisation_energy_hse06_eV": 4.72, "electron_affinity_hse06_eV": 2.48, "gap_at_face_eV": 1.92, "empty_surface_states_below_conduction_bottom_eV": 0.1, "tensile_surface_stress_averaged_over_directions_N_per_m": 0.6, "outer_atoms_move_out_from_slab_middle_A": {"H": 0.36, "Ho": -0.19, "Se": 0.08}}, "ground_state": {"method": "r²SCAN", "program": "our DFT code", "energy_above_hull_meV_per_atom": 0, "magnetic_order_without_4f_moments": "none"}, "notes_on_the_results": {"notes": ["Relaxing forms new Ho–H bonds of 2.13 Å in place of severed ones.", "It moves H atoms by up to 2.5 Å, so the values are of a face that has rearranged, and may no longer end as it was cut.", "Another cut of this face gives 1.12 J/m².", "The remaining notes are on the crystal's structure and ground state.", "Learned potentials relaxed some other structures of this formula and put them higher, and DFT didn't calculate them, so one may still be lower."]}, "run_times": {"this_property": ["The learned potential PET-OMat, first guess at the structure, which DFT may not use (3 atoms): 10 s on 4 vCPUs (Intel Xeon).", "The learned potential PET-OMat, screening and relaxations of candidate slabs, 4 runs (at most 128 atoms): from 31 s (1 face) to 2.1 min (12 faces) on 16 vCPUs, summing to 3.8 min.", "Our DFT code, r²SCAN relaxation in a fixed cell, 6 runs (cell with vacuum, 4 steps): from 14 s (36 atoms, 15 k-points) to 1.7 min (84 atoms, 6 k-points) on 16 vCPUs, summing to 4.2 min.", "Our DFT code, r²SCAN single point, 12 runs: from 7 s (3 atoms, 288 k-points) to 74 s (60 atoms, 3 k-points, cell with vacuum) on 4 vCPUs (Intel Xeon), summing to 6.0 min.", "Our DFT code, r²SCAN single point, 8 runs: from 14 s (36 atoms, 24 k-points, cell with vacuum) to 2.4 min (48 atoms, 80 k-points, cell with vacuum) on 16 vCPUs, summing to 7.0 min.", "Our DFT code, r²SCAN single point with band energies, 3 runs (cell with vacuum): from 31 s (36 atoms, 24 k-points, bands at 26 k-points) to 5.1 min (84 atoms, 8 k-points, bands at 18 k-points) on 16 vCPUs, summing to 6.7 min.", "Our DFT code, r²SCAN single point with band energies (3 atoms, 6×6×6 k-mesh, bands at 1 k-point): 5 s on 4 vCPUs (Intel Xeon).", "Our DFT code, HSE06 single point with band energies (3 atoms, 6×6×6 k-mesh, bands at 1 k-point): 20 s on 16 vCPUs (AMD EPYC).", "Our DFT code, HSE06 single point, 3 runs (cell with vacuum): from 4.3 min (24 atoms, 8 k-points) to 39 min (60 atoms, 3 k-points) on 16 vCPUs, summing to 51 min.", "Together these used 20 vCPU-hours.", "These runs were for 5 cuts of its faces together."]}}